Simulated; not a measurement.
{"formula": "RuSeS", "space_group": "P2_13", "property": "surface energy and band edges", "of": {"face": "(1 0 0)", "termination": "SeS, with Ru at 0.63 Å beneath it as cut"}, "method": {"name": "r²SCAN on a slab, with HSE06 for the band edges that are marked so", "program": "dft", "known_error": "In our tests on ten faces, ionisation energies were on average 0.4 eV off in HSE06 and 0.8 in r²SCAN, and up to 1.1 and 1.7 too low (MgO), and seven faces' affinities 0.3 and 0.4 eV off on average, and up to 0.9 and 1.2; the surface energy is untested."}, "notes": ["The band edges are the crystal's own, and leave out the face's states in the gap.", "The cut breaks 5.9 Ru–S (2.38 Å) and 5.9 Ru–Se (2.46 Å) bonds per nm², for the two new faces together.", "The slab is bare and stoichiometric. A learned potential (PET-OMat) chose its cut and starting positions, from which r²SCAN relaxed it, with its middle held. A reconstruction may have been missed."], "values": {"surface_energy_J_per_m2": 1.14, "ionisation_energy_eV": 5.37, "electron_affinity_eV": 4.73, "ionisation_energy_hse06_eV": 5.86, "electron_affinity_hse06_eV": 4.42, "gap_at_face_eV": 0.44, "filled_surface_states_above_valence_top_eV": 0.21, "tensile_surface_stress_averaged_over_directions_N_per_m": 0.2, "outer_atoms_move_out_from_slab_middle_A": {"S": -0.08, "Se": 0.01}}, "structure": {"cell": {"a": 5.804}, "sites": [["Ru", "4a", 0.008, 0.008, 0.008], ["Se", "4a", 0.3821, 0.3821, 0.3821], ["S", "4a", 0.6151, 0.6151, 0.6151]], "relaxed_in": "r²SCAN", "starting_structure": "a calculated one from the Materials Project", "slab": {"atoms": 36, "thickness_A": 17.4, "surface_cell": {"a": 5.8, "b": 5.8, "gamma": 90.0}}}, "ground_state": {"method": "r²SCAN", "program": "dft", "energy_above_hull_meV_per_atom": 18, "magnetic_order": "none"}, "notes_on_the_results": {"notes": ["The band edges in HSE06 rest on its gap for the crystal, of 1.44 eV. In our tests on eight semiconductors of Ru or Ir, HSE06's gaps were 0.3 eV wider than measured on average, and r²SCAN's were the nearer in six.", "The remaining notes are on the crystal's structure and ground state.", "At its size, the gap in r²SCAN is typically 20 to 40% too narrow, by our tests, and can be under half the real one."]}, "run_times": {"this_property": ["The learned potential PET-OMat, first guess at the structure, which DFT may not use (12 atoms): 7 s on 4 vCPUs (Intel Xeon).", "The learned potential PET-OMat, screening and relaxations of candidate slabs, 3 runs (at most 128 atoms): from 44 s (1 face) to 2.3 min (8 faces) on 16 vCPUs (Intel Xeon), summing to 4.5 min.", "r²SCAN relaxation in a fixed cell, 2 runs (cell with vacuum): 1.7 min (24 atoms, 16 k-points, 6 steps) and 6.2 min (36 atoms, 12 k-points, 7 steps) on 4 vCPUs.", "r²SCAN relaxation in a fixed cell, 5 runs (cell with vacuum): from 29 s (36 atoms, 16 k-points, 4 steps) to 70 s (72 atoms, 25 k-points, 5 steps) on 16 vCPUs (AMD EPYC), summing to 3.9 min.", "r²SCAN single point, 9 runs: from 17 s (24 atoms, 9 k-points, cell with vacuum) to 4.9 min (12 atoms, 980 k-points) on 4 vCPUs, summing to 11 min.", "r²SCAN single point, 10 runs: from 16 s (48 atoms, 9 k-points, cell with vacuum) to 17 min (144 atoms, 28 k-points, cell with vacuum) on 16 vCPUs, summing to 27 min.", "r²SCAN single point with band energies, 2 runs (cell with vacuum): 50 s (36 atoms, 25 k-points, bands at 28 k-points) and 1.8 min (60 atoms, 20 k-points, bands at 22 k-points) on 16 vCPUs (AMD EPYC).", "r²SCAN single point with band energies (12 atoms, 5×5×5 k-mesh, bands at 1 k-point): 11 s on 4 vCPUs (Intel Xeon).", "HSE06 single point with band energies (12 atoms, 5×5×5 k-mesh, bands at 1 k-point): 29 s on 16 vCPUs (AMD EPYC).", "HSE06 single point, 3 runs (cell with vacuum): from 35 s (24 atoms, 9 k-points) to 3.1 min (48 atoms, 9 k-points) on 16 vCPUs (AMD EPYC), summing to 4.9 min.", "Together these used 13 vCPU-hours.", "These runs were for 4 cuts of its faces together."]}}